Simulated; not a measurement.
{"formula": "Hf2ON2", "space_group": "P1", "property": "electric field gradients and quadrupole couplings", "method": {"name": "r²SCAN", "program": "dft", "known_error": "In our tests on 74 crystals, 83 quadrupole couplings of various elements lay typically 10% from the measured ones, and within 25% four times in five, though small ones can be far off."}, "notes": ["The gradients are for atoms at rest. Vzz is the tensor's principal value of largest size. A coupling is the size of eQVzz/h, for the isotope's tabulated quadrupole moment Q (Stone, IAEA, INDC(NDS)-0833, 2021). A site's number counts its element's sites in the structure's order.", "Spin–orbit coupling is left out, which can move the gradients at and beside Hf. In our tests it moved some heavy elements' by next to nothing, and Bi's in Bi₂Se₃ by over half.", "The remaining notes are on the crystal's structure and ground state.", "The gap in r²SCAN is typically 20 to 30% too narrow, by our tests."], "caution": "Some of these results are doubtful; see the notes after them.", "values": {"sites": {"Hf1": {"Vzz_1e21_V_per_m2": 29.8, "asymmetry": 0.71, "isotope": "177Hf", "quadrupole_coupling_size_MHz": 2426, "highest_NQR_line_MHz": 492}, "Hf2": {"Vzz_1e21_V_per_m2": -17.8, "asymmetry": 0.59, "isotope": "177Hf", "quadrupole_coupling_size_MHz": 1450, "highest_NQR_line_MHz": 299}, "Hf3": {"Vzz_1e21_V_per_m2": -23.7, "asymmetry": 0.74, "isotope": "177Hf", "quadrupole_coupling_size_MHz": 1930, "highest_NQR_line_MHz": 389}, "Hf4": {"Vzz_1e21_V_per_m2": -12.5, "asymmetry": 0.4, "isotope": "177Hf", "quadrupole_coupling_size_MHz": 1015, "highest_NQR_line_MHz": 214}, "Hf5": {"Vzz_1e21_V_per_m2": 31.4, "asymmetry": 0.27, "isotope": "177Hf", "quadrupole_coupling_size_MHz": 2562, "highest_NQR_line_MHz": 545}, "Hf6": {"Vzz_1e21_V_per_m2": 35.1, "asymmetry": 0.65, "isotope": "177Hf", "quadrupole_coupling_size_MHz": 2858, "highest_NQR_line_MHz": 585}, "Hf7": {"Vzz_1e21_V_per_m2": -15.7, "asymmetry": 0.73, "isotope": "177Hf", "quadrupole_coupling_size_MHz": 1280, "highest_NQR_line_MHz": 259}, "Hf8": {"Vzz_1e21_V_per_m2": 27.1, "asymmetry": 0.63, "isotope": "177Hf", "quadrupole_coupling_size_MHz": 2206, "highest_NQR_line_MHz": 453}, "Hf9": {"Vzz_1e21_V_per_m2": -16.1, "asymmetry": 0.52, "isotope": "177Hf", "quadrupole_coupling_size_MHz": 1308, "highest_NQR_line_MHz": 272}, "Hf10": {"Vzz_1e21_V_per_m2": -19.8, "asymmetry": 0.96, "isotope": "177Hf", "quadrupole_coupling_size_MHz": 1613, "highest_NQR_line_MHz": 312}, "Hf11": {"Vzz_1e21_V_per_m2": -18.0, "asymmetry": 0.75, "isotope": "177Hf", "quadrupole_coupling_size_MHz": 1464, "highest_NQR_line_MHz": 295}, "Hf12": {"Vzz_1e21_V_per_m2": -27.4, "asymmetry": 0.59, "isotope": "177Hf", "quadrupole_coupling_size_MHz": 2236, "highest_NQR_line_MHz": 462}, "Hf13": {"Vzz_1e21_V_per_m2": 30.1, "asymmetry": 0.37, "isotope": "177Hf", "quadrupole_coupling_size_MHz": 2454, "highest_NQR_line_MHz": 519}, "Hf14": {"Vzz_1e21_V_per_m2": 31.9, "asymmetry": 0.36, "isotope": "177Hf", "quadrupole_coupling_size_MHz": 2598, "highest_NQR_line_MHz": 549}, "Hf15": {"Vzz_1e21_V_per_m2": -15.4, "asymmetry": 0.8, "isotope": "177Hf", "quadrupole_coupling_size_MHz": 1257, "highest_NQR_line_MHz": 251}, "Hf16": {"Vzz_1e21_V_per_m2": -24.0, "asymmetry": 0.47, "isotope": "177Hf", "quadrupole_coupling_size_MHz": 1958, "highest_NQR_line_MHz": 410}, "O1": {"Vzz_1e21_V_per_m2": 1.78, "asymmetry": 0.76, "isotope": "17O", "quadrupole_coupling_size_MHz": 1.1, "highest_NQR_line_MHz": 0.304}, "O2": {"Vzz_1e21_V_per_m2": -1.86, "asymmetry": 0.95, "isotope": "17O", "quadrupole_coupling_size_MHz": 1.15, "highest_NQR_line_MHz": 0.308}, "O3": {"Vzz_1e21_V_per_m2": 2.14, "asymmetry": 0.92, "isotope": "17O", "quadrupole_coupling_size_MHz": 1.32, "highest_NQR_line_MHz": 0.355}, "O4": {"Vzz_1e21_V_per_m2": 1.78, "asymmetry": 0.97, "isotope": "17O", "quadrupole_coupling_size_MHz": 1.1, "highest_NQR_line_MHz": 0.293}, "O5": {"Vzz_1e21_V_per_m2": -1.68, "asymmetry": 0.94, "isotope": "17O", "quadrupole_coupling_size_MHz": 1.04, "highest_NQR_line_MHz": 0.278}, "O6": {"Vzz_1e21_V_per_m2": -1.91, "asymmetry": 0.83, "isotope": "17O", "quadrupole_coupling_size_MHz": 1.18, "highest_NQR_line_MHz": 0.321}, "O7": {"Vzz_1e21_V_per_m2": 1.91, "asymmetry": 0.99, "isotope": "17O", "quadrupole_coupling_size_MHz": 1.18, "highest_NQR_line_MHz": 0.314}, "O8": {"Vzz_1e21_V_per_m2": 1.8, "asymmetry": 0.76, "isotope": "17O", "quadrupole_coupling_size_MHz": 1.12, "highest_NQR_line_MHz": 0.307}, "N1": {"Vzz_1e21_V_per_m2": 1.11, "asymmetry": 0.21, "Vzz_axis": "at 62° to its shortest bond (to Hf)", "isotope": "14N", "quadrupole_coupling_size_MHz": 0.548, "highest_NQR_line_MHz": 0.44}, "N2": {"Vzz_1e21_V_per_m2": -1.05, "asymmetry": 0.69, "Vzz_axis": "at 51° to its shortest bond (to Hf)", "isotope": "14N", "quadrupole_coupling_size_MHz": 0.518, "highest_NQR_line_MHz": 0.477}, "N3": {"Vzz_1e21_V_per_m2": 1.8, "asymmetry": 0.78, "Vzz_axis": "at 59° to its shortest bond (to Hf)", "isotope": "14N", "quadrupole_coupling_size_MHz": 0.889, "highest_NQR_line_MHz": 0.84}, "N4": {"Vzz_1e21_V_per_m2": -1.07, "asymmetry": 0.71, "Vzz_axis": "at 52° to its shortest bond (to Hf)", "isotope": "14N", "quadrupole_coupling_size_MHz": 0.528, "highest_NQR_line_MHz": 0.491}, "N5": {"Vzz_1e21_V_per_m2": 1.33, "asymmetry": 0.14, "Vzz_axis": "at 89° to its shortest bond (to Hf)", "isotope": "14N", "quadrupole_coupling_size_MHz": 0.656, "highest_NQR_line_MHz": 0.515}, "N6": {"Vzz_1e21_V_per_m2": 1.58, "asymmetry": 0.68, "Vzz_axis": "towards a neighbouring Hf", "isotope": "14N", "quadrupole_coupling_size_MHz": 0.781, "highest_NQR_line_MHz": 0.719}, "N7": {"Vzz_1e21_V_per_m2": 1.16, "asymmetry": 0.46, "Vzz_axis": "at 77° to its shortest bond (to Hf)", "isotope": "14N", "quadrupole_coupling_size_MHz": 0.574, "highest_NQR_line_MHz": 0.497}, "N8": {"Vzz_1e21_V_per_m2": 1.81, "asymmetry": 0.46, "Vzz_axis": "at 81° to its shortest bond (to Hf)", "isotope": "14N", "quadrupole_coupling_size_MHz": 0.893, "highest_NQR_line_MHz": 0.773}, "N9": {"Vzz_1e21_V_per_m2": 1.53, "asymmetry": 0.78, "Vzz_axis": "at 66° to its shortest bond (to Hf)", "isotope": "14N", "quadrupole_coupling_size_MHz": 0.757, "highest_NQR_line_MHz": 0.714}, "N10": {"Vzz_1e21_V_per_m2": -1.8, "asymmetry": 0.86, "Vzz_axis": "at 22° to its shortest bond (to Hf)", "isotope": "14N", "quadrupole_coupling_size_MHz": 0.887, "highest_NQR_line_MHz": 0.856}, "N11": {"Vzz_1e21_V_per_m2": 1.42, "asymmetry": 0.69, "Vzz_axis": "at 59° to its shortest bond (to Hf)", "isotope": "14N", "quadrupole_coupling_size_MHz": 0.704, "highest_NQR_line_MHz": 0.649}, "N12": {"Vzz_1e21_V_per_m2": 1.17, "asymmetry": 0.19, "Vzz_axis": "at 30° to its shortest bond (to Hf)", "isotope": "14N", "quadrupole_coupling_size_MHz": 0.579, "highest_NQR_line_MHz": 0.462}, "N13": {"Vzz_1e21_V_per_m2": 1.7, "asymmetry": 0.21, "Vzz_axis": "at 60° to its shortest bond (to Hf)", "isotope": "14N", "quadrupole_coupling_size_MHz": 0.842, "highest_NQR_line_MHz": 0.675}, "N14": {"Vzz_1e21_V_per_m2": -1.3, "asymmetry": 0.98, "isotope": "14N", "quadrupole_coupling_size_MHz": 0.641, "highest_NQR_line_MHz": 0.638}, "N15": {"Vzz_1e21_V_per_m2": 1.39, "asymmetry": 0.85, "Vzz_axis": "at 37° to its shortest bond (to Hf)", "isotope": "14N", "quadrupole_coupling_size_MHz": 0.685, "highest_NQR_line_MHz": 0.66}, "N16": {"Vzz_1e21_V_per_m2": 1.22, "asymmetry": 0.46, "Vzz_axis": "at 81° to its shortest bond (to Hf)", "isotope": "14N", "quadrupole_coupling_size_MHz": 0.604, "highest_NQR_line_MHz": 0.523}}}, "structure": {"cell": {"a": 8.679, "b": 8.693, "c": 8.723, "alpha": 109.59, "beta": 109.35, "gamma": 109.24}, "sites": [["Hf", "1a", 0, 0, 0], ["Hf", "1a", 0.0007, 0.4929, 0.5007], ["Hf", "1a", 0.0422, 0.7171, 0.2503], ["Hf", "1a", 0.2204, 0.188, 0.4653], ["Hf", "1a", 0.2504, 0.4767, 0.228], ["Hf", "1a", 0.2499, 0.9562, 0.7151], ["Hf", "1a", 0.2829, 0.7525, 0.9648], ["Hf", "1a", 0.4569, 0.2111, 0.1821], ["Hf", "1a", 0.4928, 0.9332, 0.4318], ["Hf", "1a", 0.4974, 0.4402, 0.9232], ["Hf", "1a", 0.5357, 0.7182, 0.7518], ["Hf", "1a", 0.7124, 0.6801, 0.4741], ["Hf", "1a", 0.7393, 0.9707, 0.2098], ["Hf", "1a", 0.7482, 0.4631, 0.7028], ["Hf", "1a", 0.784, 0.2472, 0.9653], ["Hf", "1a", 0.9621, 0.2234, 0.6799], ["O", "1a", 0.0249, 0.227, 0.942], ["O", "1a", 0.2169, 0.2108, 0.7414], ["O", "1a", 0.4831, 0.4719, 0.176], ["O", "1a", 0.5214, 0.1984, 0.9506], ["O", "1a", 0.7646, 0.9284, 0.452], ["O", "1a", 0.7784, 0.5162, 0.9937], ["O", "1a", 0.9698, 0.9106, 0.193], ["O", "1a", 0.9775, 0.7495, 0.483], ["N", "1a", 0.007, 0.4568, 0.247], ["N", "1a", 0.0215, 0.4979, 0.7625], ["N", "1a", 0.2052, 0.9592, 0.9395], ["N", "1a", 0.2321, 0.6912, 0.1672], ["N", "1a", 0.2574, 0.2376, 0.2597], ["N", "1a", 0.2822, 0.7285, 0.6997], ["N", "1a", 0.2874, 0.9777, 0.4871], ["N", "1a", 0.4754, 0.4303, 0.6729], ["N", "1a", 0.4776, 0.7033, 0.4839], ["N", "1a", 0.5142, 0.6952, 0.9944], ["N", "1a", 0.5246, 0.0161, 0.2318], ["N", "1a", 0.707, 0.1922, 0.6863], ["N", "1a", 0.7158, 0.4254, 0.4412], ["N", "1a", 0.7399, 0.0072, 0.9816], ["N", "1a", 0.7973, 0.7402, 0.7496], ["N", "1a", 0.9897, 0.2338, 0.4456]], "relaxed_in": "r²SCAN", "starting_structure": "a calculated one from the Materials Project"}, "ground_state": {"method": "r²SCAN", "program": "dft", "energy_above_hull_meV_per_atom": 6, "magnetic_order": "none"}, "notes_on_the_results": {"notes": ["By Löwdin's projections, N10's p orbital along the axis of Vzz holds 1.46 electrons, and the two across it 1.42 each on average; N3's p orbital along the axis of Vzz holds 1.41 electrons, and the two across it 1.45 each on average; N8's p orbital along the axis of Vzz holds 1.41 electrons, and the two across it 1.45 each on average. These counts move charge from anions to cations, so they compare only between sites with like neighbours, and to about 0.03 electron. In our tests an imbalance of under 0.2 electron followed the gradient poorly.", "Where the asymmetry is near 1, Vzz's sign and axis say little.", "The remaining notes are on the crystal's structure and ground state.", "The crystal lies 6 meV per atom above another structure of this formula, one from the Materials Project in space group P1 too but with its atoms arranged differently."]}, "run_times": {"this_property": ["r²SCAN single point with electric field gradients (40 atoms, 96 k-points): 2.3 min on 16 vCPUs (Intel Xeon).", "r²SCAN single point (40 atoms, 96 k-points): 3.1 min on 16 vCPUs (Intel Xeon).", "Together these used 87 vCPU-minutes."]}}